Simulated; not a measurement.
{"step": "CH3NH* → CH3N* + H*", "face": "tetragonal MoSi₂(110)", "about": "Part of a network of reactions for the thermal atomic layer deposition of MoSi2 on itself. The slab was cut from the crystal at rev-vdW-DF2's lattice (a = 3.215, c = 7.867 Å), and is 6.8 Å thick, with its lowest 50% of atoms held and Mo and Si outermost. In rev-vdW-DF2 its surface energy is 8% above that of the lowest face that was tried, (112), at chemical potentials midway between those of the film's equilibria with its two neighbouring solids. In rev-vdW-DF2's tests of this slab with Cl, CO and an adatom, a finer k-mesh than the energies' moved an energy of adsorption by up to 0.005 eV (0.2%), a wider cell (where the site was the same) by 0.007 eV (0.3%), and more held layers by 0.04 eV (2.1%), where the percentages are of those energies' mean size. The film is taken to be this form of the crystal, though it may grow in another, or be amorphous.", "method": "Plane-wave PAW DFT in our DFT code. rev-vdW-DF2 made the structures and vibrations, from starts that learned potentials proposed, and r²SCAN+rVV10, optB88-vdW and RPBE are single points on those structures. optB88-vdW is close kin to rev-vdW-DF2, so their agreement shows little, and RPBE has no dispersion, so it binds large fragments too weakly. A star marks what is adsorbed. Each fragment is alone in its cell on a clean face, where a film that grows is crowded and rough. Energies are electronic, with no zero-point energy unless they say so. The slab is Mo28Si56, with its lowest 42 atoms held, in a cell of 1.25 nm² by 22.5 Å, with a dipole correction. Its k-mesh is 2×2 shifted for structures and 3×3 for energies, which are extrapolated from a Gaussian smearing of 0.2 eV. Each energy had a search for lower electronic states. rev-vdW-DF2's also tested for a magnet, and the other methods have spin only where it found one. Wavenumbers are with the slab held still, so by the reduced mass the stretch of a bond to one of its atoms is too low, by up to about half where that atom is much the lighter. Reactants and products are each at their lowest found, and apart, from runs that aren't among those timed here. Atoms count as bonded within 1.22 times the sum of their covalent radii plus 0.1 Å, and hollows of different stacking aren't told apart.", "search": "The learned potential PET-MAD began 18 scans and 40 guesses with the bonds half made, and refined the lowest, which it also tried at 24 other places. Another learned potential climbed from 32 copies of the lowest tops. DFT tried 2 of the lowest paths, and a lower one may exist. Moves between sites and conformers are taken to be faster than the step. One calculator jumped between all these structures, which is the likely cause of any warning on its trajectory's energy.", "known_errors": ["Against 15 barriers of small molecules on Ru, Rh, Ir and NiAl, derived from measurements (three are those of functionals that match molecular beams, one of them RPBE), the mean absolute error was 0.41 eV (46% of the mean size) in rev-vdW-DF2, 0.50 (55%) in r²SCAN+rVV10, 0.35 (39%) in optB88-vdW and 0.16 (18%) in RPBE. On average rev-vdW-DF2 put the 7 from the gas 0.56 eV (77%) too low, the 5 splittings on the surface 0.29 eV (31%) too low and the 3 recombinations 0.28 eV (22%) too high. In rev-vdW-DF2, 29 differences between them of over 0.2 eV (0.87 on average) were 58% off, and 86% had the right sign. So rev-vdW-DF2 missed our pass mark (0.2 eV and 25%, with differences under 50% off and 85% right in sign). RPBE met it. Trends between faces are barely tested. No measured case had a halogen, a precursor or a large ligand, or was on Mo or a silicide.", "A random 162 steps were searched again on PET-MAD alone, about three times as hard and from another seed. In rev-vdW-DF2 its top was over 0.1 eV lower (about 14% of a typical barrier) in 24, and that much higher in 11. Only 10 of the lower ones were converged saddles that lead to the products, and those were at most 0.5 eV lower.", "As a test of the program alone, VASP made r²SCAN+rVV10 single points on the same structures for 1099 steps of smaller fragments without spin. Its barriers differed from our DFT code's by a mean 0.004 eV (0.6% of their mean size), and by at most 0.03."], "outcome": "The top is a saddle that was converged on DFT's forces, with a negative curvature along its mode. DFT relaxations from its two sides gave the structures before and after it. Those could stop at 0.05 eV/Å, so either may be a shelf and no true minimum.", "top_above_the_reactants_eV": {"rev-vdW-DF2": 0.97, "r²SCAN+rVV10": 1.02, "optB88-vdW": 1.03, "RPBE": 1.12, "range": "0.15 eV, 14% of their mean size (0.06 eV without RPBE)"}, "reaction_energy_eV": {"rev-vdW-DF2": -0.4, "r²SCAN+rVV10": -0.45, "optB88-vdW": -0.41, "RPBE": -0.27, "range": "0.18 eV, 47% of their mean size (0.05 eV without RPBE)", "signs": "agree"}, "rates": {"about": "By transition-state theory, at kT/h over the highest in free energy of the top and the two sides, with no tunnelling, diffusion or count of equivalent paths. Where two fragments meet, a constant is per site, and is to be multiplied by both coverages. The adsorbate's atoms vibrate harmonically on a rigid slab, with imaginary modes and those under 50 cm⁻¹ raised to that, which understates the entropy of what is loosely bound.", "°C": [200, 300, 400], "forward": {"rev-vdW-DF2_zero_point_change_to_the_top_eV": -0.19, "rev-vdW-DF2_prefactor_over_the_top_at_300_°C_per_s": "1.1e+13", "log10_rate_constant_per_s": {"rev-vdW-DF2": [4.5, 6.1, 7.2], "r²SCAN+rVV10": [4.1, 5.7, 6.8], "optB88-vdW": [3.9, 5.6, 6.8], "RPBE": [3.0, 4.8, 6.1], "range": [1.5, 1.3, 1.1], "range_without_RPBE": [0.6, 0.5, 0.4]}}, "backward": {"rev-vdW-DF2_zero_point_change_to_the_top_eV": 0.01, "rev-vdW-DF2_prefactor_over_the_top_at_300_°C_per_s": "1.3e+12", "log10_rate_constant_per_s": {"rev-vdW-DF2": [-2.6, 0.0, 1.8], "r²SCAN+rVV10": [-3.6, -0.8, 1.1], "optB88-vdW": [-3.3, -0.6, 1.3], "RPBE": [-2.7, -0.1, 1.7], "range": [1.0, 0.8, 0.7], "range_without_RPBE": [1.0, 0.8, 0.7]}}}, "in_rev-vdW-DF2": {"apart": {"CH3NH*": "N to 1 Mo and 1 Si", "CH3N*": "N to 1 Mo and 2 Si", "H*": "H to 1 Mo"}, "along_the_path": {"before": {"eV_against_the_top_on_the_structures_mesh": -0.12, "parting_N5–H6_Å": 1.08, "bonded": "N to 1 Mo and 2 Si; H to 1 Mo"}, "top": {"eV_against_the_top_on_the_structures_mesh": 0.0, "parting_N5–H6_Å": 1.32, "bonded": "N to 1 Mo and 2 Si; H to 1 Mo"}, "after": {"eV_against_the_top_on_the_structures_mesh": -1.42, "parting_N5–H6_Å": 2.96, "bonded": "N to 2 Mo and 2 Si; H to 1 Mo"}}, "at_the_top": {"bonds_to_the_slab_Å": {"N5–Si(s)": [1.92, 1.92], "N5–Mo(s)": [2.37], "H6–Mo(s)": [1.85]}, "own_bonds_Å": {"C1–H2": 1.1, "C1–H3": 1.1, "C1–H4": 1.1, "C1–N5": 1.49, "N5–H6": 1.32}, "bader_charge_e": -1.1, "bader_charges_e": {"C1": 0.29, "H2": 0.03, "H3": 0.03, "H4": 0.02, "N5": -1.51, "H6": 0.04}, "work_function_eV": {"clean": 4.45, "with_it": 4.06}, "d_band_centre_of_the_bonded_atoms_when_clean_eV": -0.11, "largest_move_of_a_slab_atom_Å": 0.11, "wavenumbers_cm-1": "970i 127 161 175 303 324 519 561 994 1091 1099 1381 1423 1432 1684 2928 3008 3014", "structure_Å": "C1 0.00 0.00 2.69; H2 0.96 0.19 3.20; H3 -0.80 0.55 3.21; H4 -0.22 -1.08 2.72; N5 0.08 0.44 1.27; H6 0.32 1.69 1.61; Si(s) 1.33 -0.25 -0.01; Si(s) -1.33 0.26 -0.02; Mo(s) 0.45 2.33 -0.12"}}, "run_times": ["a search for a fragment's poses with the learned potential PET-MAD (90 atoms): 182 s on 16 vCPUs (AMD EPYC).", "a search for a step's saddles with the learned potential PET-MAD (90 atoms): 1,417 s on 16 vCPUs (AMD EPYC).", "rev-vdW-DF2 search for a saddle and its ends in our DFT code, with the learned potential PET-MAD choosing the steps (90 atoms): 533 s on 16 vCPUs (Intel Xeon).", "rev-vdW-DF2 relaxation of a slab in our DFT code (84 atoms): 23 s on 16 vCPUs (AMD EPYC).", "rev-vdW-DF2 single point on a slab in our DFT code, with a search for lower electronic states, 3 runs (84 to 90 atoms): 35 to 422 s each on 16 vCPUs (AMD EPYC, Intel Xeon).", "r²SCAN+rVV10 single point on a slab in our DFT code, with a search for lower electronic states, 2 runs (84 to 90 atoms): 94 to 251 s each on 16 vCPUs (AMD EPYC, Intel Xeon).", "optB88-vdW single point on a slab in our DFT code, with a search for lower electronic states, 2 runs (84 to 90 atoms): 58 to 63 s each on 16 vCPUs (Intel Xeon).", "RPBE single point on a slab in our DFT code, with a search for lower electronic states, 2 runs (84 to 90 atoms): 41 to 101 s each on 16 vCPUs (AMD EPYC, Intel Xeon).", "searches for saddles and their ends with a learned potential, and not DFT (90 atoms): 16 s on one shared H100.", "rev-vdW-DF2 force constants of an adsorbate by finite differences in our DFT code (90 atoms): 853 s on 16 vCPUs (Intel Xeon)."]}